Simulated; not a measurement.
{"film": "hydrogenated amorphous silicon, with 10% H", "guest": "Rh", "charge": "0", "method": "Plane-wave PAW DFT in our DFT code, at Γ, in fixed periodic cells with one added atom of the guest. Many starts were proposed by a learned potential, and r²SCAN found every structure here, with a cutoff of 330 eV, coarse grids and a held total spin. Energies are single points at those structures, with a free spin and the program's search for lower electronic states, in r²SCAN, r²SCAN+rVV10 and PBEsol at 570 eV, and in HSE06 and DD-PBE0 at 510 eV. (The cutoffs are smooth, and the program's warnings quote their upper ends, 10% higher.) Another method may prefer another site, spin or path than r²SCAN's. DD-PBE0 is PBE0 with 1/ε∞ of exact exchange, here 0.09. A full shell with a wide gap was tested for a magnetic state only in r²SCAN. There is no spin–orbit coupling, and no thermal or zero-point term. A cell's highest filled and lowest empty Kohn–Sham levels are given where they lie at the guest, shifted for its images, which can put them outside the gap.", "cells": "The film is modelled by 6 periodic cells, with no surface, which were chosen from 20 for a low energy, a wide gap and few dangling bonds. First learned NEP potentials quenched them from the melt at a median rate of about 20 K/ps and a chosen density, with springs against gas molecules, and the learned PET-MAD-S 1.6 annealed those. r²SCAN, in an earlier build of our DFT code, then aged each by keeping whichever of over 100 local disturbances lowered it, and r²SCAN+rVV10 relaxed it to zero stress. This record uses 3 of them.", "check_against_measurements": "This has only loose comparisons, with trap-limited diffusion in amorphous silicon without hydrogen. r²SCAN's barriers of Cu⁺, Ag⁺ and Li⁺ are 9%, 27% and 41% under those, and neutral Au's is 29% over. In the method's main check, which it missed, singly charged ions' barriers in SiO₂ and As₂Se₃ were about a quarter too low.", "known_errors": "Cells' barriers scatter by a median 21% of their mean. A missed chain leaves a barrier too high, and a missed site too low. Searched twice as hard from another seed, 11 barriers under 2.8 eV moved by a mean of 7% (37% at worst). Higher ones are usually too high: 11 moved by a mean of 12% (39% at worst), mostly downwards. The RPA, at r²SCAN's structures, differed from 113 full shells' barriers by a mean of 4%, and VASP's r²SCAN from 14 barriers by 1%. In cells four times as large, 9 barriers at charge +1 moved by a mean of 1.4%, and 3 other saddles weren't found again. Real films have rarer and deeper traps, and other defects, than a few small cells do.", "film_alone": {"atoms_in_a_cell": {"H": 12, "Si": 108}, "density_g_per_cm3": 2.16, "r²SCAN_permittivity_at_Γ_as_a_median_of_three_cells": {"static": 11.52, "optical": 11.04}, "gap_at_Γ_eV": {"r²SCAN": 1.27, "r²SCAN+rVV10": 1.26, "PBEsol": 1.04, "HSE06": 1.65, "DD-PBE0": 1.51}}, "definitions": "A cell's barrier is the highest top on the lowest chain of hops found that takes the guest from its lowest site to a site at least 10 Å away, and counts from the lowest site. The search, in r²SCAN, pulled the guest from the low sites in many directions, ran elastic bands between some of them, converged the saddles that mattered, and relaxed to both sides of each. The other methods were run only at the first site and r²SCAN's one or two highest tops, so they can miss their own highest. It's that atom's own barrier, with no field and no other defect. The charge is the whole cell's, and the barrier has no correction for its images. The film's strain energy is that of its atoms as they stand, with the guest taken away, over the untouched film. Its lasting change compares the last site with the first, each emptied and relaxed. Two of the film's atoms count as bonded up to 0.33 Å over their covalent radii's sum, unless both are Si, Ge, B or P and they share two or more N, O or C neighbours. A bond is listed as broken or made only if their distance also changes by over 0.5 Å, and a metal's contacts with metals, Si or Ge aren't listed.", "mean_barrier_eV": {"r²SCAN": 2.09, "r²SCAN+rVV10": 2.1, "PBEsol": 1.79, "HSE06": 2.01, "DD-PBE0": 1.95}, "methods_spread_percent_of_r²SCAN's": 15, "methods_agree_on_the_cells'_order": true, "rates": {"about": "log₁₀ of the rate a second of such a move, from each method's mean barrier, with an assumed prefactor of 10¹³ a second, no field, and the film and the charge unchanged. An error of 0.2 eV is 1.5 powers of ten at 400 °C.", "100 °C": {"r²SCAN": -15.2, "r²SCAN+rVV10": -15.4, "PBEsol": -11.2, "HSE06": -14.1, "DD-PBE0": -13.3, "r²SCAN's_slowest_and_fastest_cells": [-20.0, -9.8]}, "400 °C": {"r²SCAN": -2.6, "r²SCAN+rVV10": -2.7, "PBEsol": -0.4, "HSE06": -2.0, "DD-PBE0": -1.6, "r²SCAN's_slowest_and_fastest_cells": [-5.3, 0.4]}}, "by_cell": {"cell 1": {"search": "8 paths that a learned potential proposed, 209 pulls (39 of them drawing together atoms of the film that had lost a bond) and 15 bands met 111 sites and 0 converged saddles, in 14,991 force calls, of which the last 4,129 gained little or nothing. It had gone on from a lower site that was found after it first ended.", "barrier_eV": {"r²SCAN": 2.13, "r²SCAN+rVV10": 2.13, "PBEsol": 1.64, "HSE06": 1.99, "DD-PBE0": 1.91}, "r²SCAN": {"lowest_site": {"film's_bonds_changed": {"broken": {"Si–Si": 3}, "made": {"Si–Si": 1}}, "neighbours_Å": "Si 2.34, Si 2.36, Si 2.36, Si 2.54, Si 2.57, Si 2.90", "cell's_moment_μB": 1.0, "guest's_Hirshfeld_moment_μB": 0.02, "film's_strain_energy_eV": 1.25, "atoms_within_3.6_Å_of_the_guest_xyz": "Si -0.91 -2.12 -0.41; Si -0.96 0.83 -1.99; Si -1.58 0.23 1.74; Si 2.37 0.29 0.85; Si 0.62 -0.11 2.49; Si 2.38 -1.43 -0.86; Si -0.99 2.87 -0.88; Si 1.04 -3.36 -0.54"}, "highest_top": {"distance_from_the_lowest_site_Å": 8.0, "film's_bonds_changed_since_then": {"broken": {"Si–Si": 1}, "made": {"Si–Si": 3}}, "neighbours_Å": "Si 2.36, Si 2.37, Si 2.43, Si 2.48, Si 2.72, Si 2.79, Si 2.82", "cell's_moment_μB": 1.0, "guest's_Hirshfeld_moment_μB": 0.36, "lowest_empty_level": {"over_the_film's_valence_edge_eV": 0.59, "share_on_the_guest": 0.27}, "film's_strain_energy_eV": 0.52, "atoms_within_3.6_Å_of_the_guest_xyz": "Si 0.41 2.28 -0.42; Si -0.31 -2.32 -0.34; Si -1.67 -1.15 1.35; Si 2.15 0.90 0.84; Si 1.01 -1.36 -2.13; Si -0.42 0.46 2.72; Si -1.17 2.20 1.33; Si -0.75 1.74 -2.34; Si 2.94 -1.28 0.73; Si -3.48 -0.08 0.15; Si -2.81 0.64 -1.99; Si 1.42 -3.06 0.99"}, "hops": [{"top_eV": 1.38, "top_is": "the highest point of a pull or a band, as no saddle converged", "neighbours_at_the_top_Å": "Si 2.31, Si 2.37, Si 2.37, Si 2.38, Si 2.50, Si 2.54", "next_site_eV": 0.79, "neighbours_there_Å": "Si 2.28, Si 2.34, Si 2.41, Si 2.44, Si 2.46, Si 2.62", "guest_moves_Å": 0.3, "film's_largest_move_Å": 1.2}, {"top_eV": 1.7, "top_is": "the highest point of a pull or a band, as no saddle converged", "neighbours_at_the_top_Å": "Si 2.28, Si 2.34, Si 2.35, Si 2.59, Si 2.71, Si 2.97", "next_site_eV": 0.79, "neighbours_there_Å": "Si 2.38, Si 2.41, Si 2.47, Si 2.47, Si 2.48, Si 2.56, Si 2.63", "guest_moves_Å": 2.4, "film's_largest_move_Å": 0.3}, {"top_eV": 1.38, "top_is": "the highest point of a pull or a band, as no saddle converged", "neighbours_at_the_top_Å": "Si 2.25, Si 2.33, Si 2.41, Si 2.54, Si 2.66, Si 2.67, Si 2.77", "next_site_eV": 0.12, "neighbours_there_Å": "Si 2.22, Si 2.35, Si 2.38, Si 2.38, Si 2.62, Si 2.85", "guest_moves_Å": 2.4, "film's_largest_move_Å": 0.7, "lesser_sites_passed": 1}, {"top_eV": 1.72, "top_is": "the highest point of a pull or a band, as no saddle converged", "neighbours_at_the_top_Å": "Si 2.27, Si 2.27, Si 2.30, Si 2.44", "next_site_eV": 0.71, "neighbours_there_Å": "Si 2.30, Si 2.33, Si 2.39, Si 2.40, Si 2.42, Si 2.55", "guest_moves_Å": 3.0, "film's_largest_move_Å": 1.0, "lesser_sites_passed": 2}, {"top_eV": 2.13, "top_is": "the highest point of a pull or a band, as no saddle converged", "neighbours_at_the_top_Å": "Si 2.36, Si 2.37, Si 2.43, Si 2.48, Si 2.72, Si 2.79, Si 2.82", "next_site_eV": 1.03, "neighbours_there_Å": "Si 2.40, Si 2.41, Si 2.44, Si 2.44, Si 2.52, Si 2.54, Si 2.58, Si 2.87", "guest_moves_Å": 4.8, "film's_largest_move_Å": 1.1, "lesser_sites_passed": 1}], "film's_bonds_changed_at_the_end": {"broken": {"Si–Si": 1}, "made": {"Si–Si": 3}}, "lasting_change_in_the_film_eV": -0.74}}, "cell 2": {"search": "4 paths that a learned potential proposed, 101 pulls (23 of them drawing together atoms of the film that had lost a bond) and 16 bands met 104 sites and 1 converged saddles, in 10,550 force calls, of which the last 4,748 gained little or nothing.", "barrier_eV": {"r²SCAN": 2.45, "r²SCAN+rVV10": 2.48, "PBEsol": 2.29, "HSE06": 2.38, "DD-PBE0": 2.35}, "r²SCAN": {"lowest_site": {"film's_bonds_changed": {"broken": {"Si–Si": 5}, "made": {"Si–Si": 4}}, "neighbours_Å": "Si 2.32, Si 2.36, Si 2.37, Si 2.50, Si 2.50, Si 2.51", "cell's_moment_μB": 1.0, "guest's_Hirshfeld_moment_μB": 0.31, "film's_strain_energy_eV": 0.67, "atoms_within_3.6_Å_of_the_guest_xyz": "Si -2.27 0.42 -0.17; Si 0.22 -2.32 -0.39; Si -1.22 -0.59 1.94; Si 0.99 2.20 0.64; Si -0.58 0.04 -2.43; Si 1.00 0.39 2.27; Si 1.36 2.67 -1.69"}, "highest_top": {"distance_from_the_lowest_site_Å": 3.6, "film's_bonds_changed_since_then": {"broken": {"Si–Si": 4}, "made": {"Si–Si": 5}}, "neighbours_Å": "Si 2.36, Si 2.38, Si 2.38, Si 2.58, Si 2.67, Si 2.69, Si 3.03", "cell's_moment_μB": 1.0, "guest's_Hirshfeld_moment_μB": 0.26, "film's_strain_energy_eV": 0.35, "atoms_within_3.6_Å_of_the_guest_xyz": "Si -2.33 -0.18 0.35; Si -0.91 1.61 1.50; Si 2.26 0.76 -0.04; Si -1.34 -2.05 -0.81; Si 1.98 -1.45 1.05; Si 0.66 2.60 0.13; Si 0.90 -2.85 -0.51; Si 2.01 0.19 -2.29; Si -0.58 0.31 3.33; Si 0.76 -1.61 3.07"}, "hops": [{"top_eV": 1.8, "top_is": "the highest point of a pull or a band, as no saddle converged", "neighbours_at_the_top_Å": "Si 2.32, Si 2.36, Si 2.40, Si 2.51, Si 2.63, Si 2.83, Si 3.03", "next_site_eV": 1.23, "neighbours_there_Å": "Si 2.34, Si 2.42, Si 2.44, Si 2.50, Si 2.59, Si 2.63, Si 2.90", "guest_moves_Å": 1.3, "film's_largest_move_Å": 1.1}, {"top_eV": 2.4, "top_is": "the highest point of a pull or a band, as no saddle converged", "neighbours_at_the_top_Å": "Si 2.30, Si 2.38, Si 2.39, Si 2.41, Si 2.45, Si 2.50", "next_site_eV": 2.1, "neighbours_there_Å": "Si 2.35, Si 2.36, Si 2.37, Si 2.40, Si 2.51, Si 2.55, Si 3.04", "guest_moves_Å": 1.9, "film's_largest_move_Å": 0.4, "lesser_sites_passed": 1}, {"top_eV": 2.45, "neighbours_at_the_top_Å": "Si 2.36, Si 2.38, Si 2.38, Si 2.58, Si 2.67, Si 2.69, Si 3.03", "next_site_eV": 1.89, "neighbours_there_Å": "Si 2.33, Si 2.40, Si 2.45, Si 2.51, Si 2.69, Si 2.70", "guest_moves_Å": 2.4, "film's_largest_move_Å": 0.5}, {"top_eV": 2.17, "top_is": "the highest point of a pull or a band, as no saddle converged", "neighbours_at_the_top_Å": "Si 2.27, Si 2.34, Si 2.41, Si 2.44, Si 2.72", "next_site_eV": 1.67, "neighbours_there_Å": "Si 2.32, Si 2.34, Si 2.35, Si 2.46, Si 2.63, Si 2.71", "guest_moves_Å": 2.1, "film's_largest_move_Å": 0.4}, {"top_eV": 2.25, "top_is": "the highest point of a pull or a band, as no saddle converged", "neighbours_at_the_top_Å": "Si 2.26, Si 2.27, Si 2.29, Si 2.31, Si 2.85", "next_site_eV": 1.69, "neighbours_there_Å": "Si 2.31, Si 2.37, Si 2.37, Si 2.38, Si 2.51, Si 2.55, Si 2.90", "guest_moves_Å": 2.0, "film's_largest_move_Å": 0.3}, {"top_eV": 2.28, "top_is": "the highest point of a pull or a band, as no saddle converged", "neighbours_at_the_top_Å": "Si 2.34, Si 2.36, Si 2.43, Si 2.44, Si 2.44, Si 2.53, Si 2.66, Si 3.06", "next_site_eV": 1.5, "neighbours_there_Å": "Si 2.40, Si 2.40, Si 2.40, Si 2.49, Si 2.49, Si 2.52, Si 2.59, Si 2.63", "guest_moves_Å": 4.4, "film's_largest_move_Å": 0.5, "lesser_sites_passed": 3}], "film's_bonds_changed_at_the_end": {"broken": {"Si–Si": 4}, "made": {"Si–Si": 5}}, "lasting_change_in_the_film_eV": -0.21}}, "cell 3": {"search": "245 pulls and 17 bands met 135 sites and 5 converged saddles, in 15,471 force calls, of which the last 4,786 gained little or nothing.", "barrier_eV": {"r²SCAN": 1.69, "r²SCAN+rVV10": 1.68, "PBEsol": 1.44, "HSE06": 1.64, "DD-PBE0": 1.59}, "r²SCAN": {"lowest_site": {"film's_bonds_changed": {"broken": {"Si–H": 1, "Si–Si": 5}, "made": {"Si–H": 1, "Si–Si": 4}}, "neighbours_Å": "H 2.11, Si 2.29, Si 2.33, Si 2.39, Si 2.69", "cell's_moment_μB": 1.0, "guest's_Hirshfeld_moment_μB": 0.03, "film's_strain_energy_eV": 0.15, "atoms_within_3.6_Å_of_the_guest_xyz": "H 0.03 -1.81 -1.08; Si 0.32 2.10 0.86; Si -0.29 -0.26 2.29; Si 2.32 -0.49 0.24; Si 1.43 -1.42 -1.65; Si -2.18 0.34 -1.54; Si 0.84 3.22 -1.16"}, "highest_top": {"distance_from_the_lowest_site_Å": 5.4, "film's_bonds_changed_since_then": {"made": {"Si–Si": 1}}, "neighbours_Å": "Si 2.37, Si 2.44, Si 2.52, Si 2.52, Si 2.59, Si 2.71, Si 2.84, Si 2.89", "cell's_moment_μB": 1.0, "guest's_Hirshfeld_moment_μB": 0.22, "highest_filled_level": {"over_the_film's_valence_edge_eV": 0.54, "share_on_the_guest": 0.16}, "lowest_empty_level": {"over_the_film's_valence_edge_eV": 0.92, "share_on_the_guest": 0.17}, "film's_strain_energy_eV": -0.13, "atoms_within_3.6_Å_of_the_guest_xyz": "Si 0.25 1.02 2.12; Si -0.17 -1.71 -1.73; Si -1.74 1.71 0.60; Si 0.92 0.33 -2.32; Si 0.94 -1.31 2.03; Si 2.07 1.66 -0.58; Si 0.48 -2.79 0.25; Si -2.40 -1.28 -0.98; Si 1.11 2.94 1.09; Si -2.58 -2.04 1.34; Si -3.32 0.88 -0.93"}, "hops": [{"top_eV": 0.33, "top_is": "the highest point of a pull or a band, as no saddle converged", "neighbours_at_the_top_Å": "H 2.22, Si 2.27, Si 2.32, Si 2.44, Si 2.78", "next_site_eV": 0.01, "neighbours_there_Å": "Si 2.36, Si 2.37, Si 2.44, Si 2.54, Si 2.57, Si 2.65", "guest_moves_Å": 1.2, "film's_largest_move_Å": 0.6}, {"top_eV": 1.45, "top_is": "the highest point of a pull or a band, as no saddle converged", "neighbours_at_the_top_Å": "Si 2.26, Si 2.29, Si 2.40, Si 2.45, Si 2.63, Si 2.91", "next_site_eV": 1.14, "neighbours_there_Å": "Si 2.28, Si 2.30, Si 2.35, Si 2.38, Si 2.43", "guest_moves_Å": 3.4, "film's_largest_move_Å": 0.8, "lesser_sites_passed": 1}, {"top_eV": 1.69, "top_is": "the highest point of a pull or a band, as no saddle converged", "neighbours_at_the_top_Å": "Si 2.37, Si 2.44, Si 2.52, Si 2.52, Si 2.59, Si 2.71, Si 2.84, Si 2.89", "next_site_eV": 0.57, "neighbours_there_Å": "Si 2.30, Si 2.31, Si 2.34, Si 2.44, Si 2.55, Si 2.55", "guest_moves_Å": 3.3, "film's_largest_move_Å": 0.7, "lesser_sites_passed": 1}, {"top_eV": 1.48, "top_is": "the highest point of a pull or a band, as no saddle converged", "neighbours_at_the_top_Å": "Si 2.28, Si 2.33, Si 2.35, Si 2.62, Si 2.68, Si 2.69", "next_site_eV": 0.03, "neighbours_there_Å": "Si 2.33, Si 2.43, Si 2.44, Si 2.44, Si 2.48, Si 2.49", "guest_moves_Å": 3.5, "film's_largest_move_Å": 1.0, "lesser_sites_passed": 2}, {"top_eV": 1.47, "neighbours_at_the_top_Å": "Si 2.37, Si 2.39, Si 2.40, Si 2.42, Si 2.45, Si 3.05, Si 3.08", "next_site_eV": 1.03, "neighbours_there_Å": "Si 2.37, Si 2.41, Si 2.42, Si 2.51, Si 2.51, Si 2.52, Si 2.67", "guest_moves_Å": 3.2, "film's_largest_move_Å": 1.0, "lesser_sites_passed": 1}, {"top_eV": 1.54, "top_is": "the highest point of a pull or a band, as no saddle converged", "neighbours_at_the_top_Å": "Si 2.28, Si 2.30, Si 2.37, Si 2.52, Si 2.56, Si 2.62, Si 3.01, Si 3.06, Si 3.07", "next_site_eV": 1.23, "neighbours_there_Å": "Si 2.37, Si 2.40, Si 2.40, Si 2.44, Si 2.45, Si 2.57, Si 2.66, Si 2.72, Si 2.76", "guest_moves_Å": 1.7, "film's_largest_move_Å": 0.5, "lesser_sites_passed": 2}], "film's_bonds_changed_at_the_end": "none", "lasting_change_in_the_film_eV": 0.0}}}, "doubts": ["Some of these results are doubtful; see the notes after them."], "notes_on_the_results": {"doubts": ["At the lowest site in cell 1, in r²SCAN, r²SCAN+rVV10, PBEsol, HSE06 and DD-PBE0, much of the spin lies in the film, away from the guest.", "The highest top in cell 1 is the highest point of a pull or a band, as no saddle converged, so it's rough.", "At the lowest site in cell 3, in r²SCAN, r²SCAN+rVV10, PBEsol, HSE06 and DD-PBE0, a hole lies in the film, or in a new bond between its anions.", "At the lowest site in cell 3, the program questions the state or energy in HSE06 and DD-PBE0 (gap_may_close).", "The highest top in cell 3 is the highest point of a pull or a band, as no saddle converged, so it's rough, and more often too high than too low."]}, "run_times": ["further relaxations at one charge, in r²SCAN at the searches' cutoff, in our DFT code, 3 runs (121 atoms): 249 to 258 s each on one H100.", "a stretch of the search for hops, in r²SCAN at the searches' cutoff, in our DFT code, 6 runs (121 atoms): 778 to 3,132 s each on one H100.", "bands that could complete a lower chain, in r²SCAN at the searches' cutoff, in our DFT code, 4 runs (121 atoms): 47 to 104 s each on one H100.", "relaxations of the film with the guest taken out, in r²SCAN at the searches' cutoff, in our DFT code, 4 runs (120 atoms): 1,193 to 1,596 s each on 4 vCPUs (AMD EPYC 9755).", "single points in r²SCAN, with the search for lower states, in our DFT code, 12 runs (120 to 121 atoms): 126 to 1,755 s each on 8 vCPUs (AMD EPYC 9755, Intel Xeon).", "searches for saddles and their ends with a learned potential, and not DFT, 4 runs (121 atoms): 363 to 546 s each on one shared H100.", "saddles from proposed paths, in r²SCAN at the searches' cutoff, in our DFT code, 2 runs (121 atoms): 429 to 500 s each on one H100.", "single points in r²SCAN, then r²SCAN+rVV10, then PBEsol, with the search for lower states, in our DFT code, 8 runs (121 atoms): 273 to 666 s each on 8 vCPUs (AMD EPYC, AMD EPYC 9755, Intel Xeon).", "single points in HSE06, then DD-PBE0, with the search for lower states, in our DFT code, 8 runs (121 atoms): 22 to 28 s each on one H100."]}